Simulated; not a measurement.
{"formula": "BaNiRhGe2", "space_group": "I-4m2", "property": "Bader charges", "method": {"name": "r²SCAN, with Bader's analysis of the density", "program": "our DFT code", "known_error": "In our tests on over 100 crystals, our DFT code's and VASP's mean charges of an element differed by 0.01 e in the median, and by about 0.3 e at most, in perchlorates, where our DFT code's match a calculation with all the electrons."}, "notes": ["A Bader charge is not an oxidation state: in a salt it's usually smaller, and in an alloy it also counts how the atoms share the space.", "Our own script averages the atoms' charges, and gives any maximum of the density on a bond between two like atoms of a non-metal or metalloid to those atoms.", "Electrons between the atoms, as in an electride, count as an atom's unless the density has a maximum there."], "caution": "The crystal's structure or ground state is in some doubt; see the notes after the results.", "structure": {"cell": {"a": 4.029, "c": 12.899}, "sites": [["Ba", "2a", 0, 0, 0], ["Ni", "2c", 0, 0.5, 0.25], ["Rh", "2d", 0, 0.5, 0.75], ["Ge", "4e", 0, 0, 0.35]], "relaxed_in": "r²SCAN", "starting_structure": "a calculated one from the Alexandria database"}, "values": {"mean_charges_e": {"Ba": 1.28, "Ni": -0.12, "Rh": -0.61, "Ge": -0.28}, "mean_basin_volumes_Å3": {"Ba": 26.6, "Ni": 14.5, "Rh": 20.0, "Ge": 21.8}}, "ground_state": {"method": "r²SCAN", "program": "our DFT code", "energy_above_hull_meV_per_atom": 60, "magnetic_order": "ferromagnetic", "kind_of_order_is_decided_in_this_method": false}, "notes_on_the_results": {"notes": ["The remaining notes are on the crystal's structure and ground state.", "The magnetic order is undecided, since the lowest states are too close to rank with confidence. DFT often gives a metal weak moments that the real one lacks, so this one's may not be real."]}, "run_times": {"this_property": ["Our DFT code, r²SCAN single point with Bader charges (5 atoms, 864 k-points, spin-polarised): 2.2 min on 4 vCPUs (AMD EPYC)."]}}